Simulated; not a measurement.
{"formula": "InCrO3", "space_group": "R-3", "property": "magnetic ordering temperature, exchange couplings and magnons", "method": {"name": "r²SCAN+U (U = 1 eV on Cr) fit to collinear orders' energies, with a classical Monte Carlo", "program": "The DFT code and UppASD 6.0.2", "known_error": "On oxides and fluorides with a U it was mostly too low, and came within a quarter of the measured ordering temperature for 7 of 9 in our first test but only 1 of 11 in a second, where it gave 0.1 to 2 times the measured one, and it was far too high for a ferromagnetic iodide."}, "notes": ["These values belong to the calculated collinear order, which may well not be the real one, and another order would have others.", "The couplings are from the energies of collinear orders, with the relaxed crystal held. 13 runs were made, in cells of up to 20 atoms. The k-meshes have 48 to 98 points.", "The Curie–Weiss temperature is much rougher than an ordering temperature, and can have the wrong sign where couplings compete.", "A coupling's neighbours are the number of such pairs that an atom of its first site has, on average.", "With the same couplings, quantum spins S would have mean-field and Curie–Weiss temperatures (S + 1)/S times as large as these classical ones.", "With a U the couplings and magnons may still be too strong. Classical spins order too low, which can hide that in the temperature.", "The remaining notes are on the crystal's structure and ground state.", "In our tests on oxides, the gap in r²SCAN with a U missed measured ones by 0.5 eV on average, and was about as often too wide as too narrow.", "r²SCAN+U can choose the wrong magnetic order, or give one to a crystal that really has none."], "caution": "Some of these results are doubtful; see the notes after them.", "structure": {"cell": {"a": 5.242, "c": 14.137}, "sites": [["In", "6c", 0, 0, 0.1371], ["Cr", "6c", 0, 0, 0.3445], ["O", "18f", 0.0219, 0.3091, 0.255]], "relaxed_in": "r²SCAN+U (U = 1 eV on Cr)", "starting_structure": "a calculated one from the Alexandria database"}, "values": {"curie_temperature_K": null, "mean_field_temperature_K": 22, "curie_weiss_temperature_K": 22, "model_keeps_the_order": true, "magnon_bandwidth_meV": 7.7, "mean_spins_with_what_they_induce_μB": {"Cr": 3.0}, "chief_couplings": [{"pair": "Cr–Cr", "distance_Å": 3.04, "neighbours": 3, "J_meV": 2.43}, {"pair": "Cr–Cr", "distance_Å": 4.4, "neighbours": 1, "J_meV": -0.2}, {"pair": "Cr–Cr", "distance_Å": 5.24, "neighbours": 6, "J_meV": -0.03}, {"pair": "Cr–Cr", "distance_Å": 5.6, "neighbours": 6, "J_meV": 0.08}, {"pair": "Cr–Cr", "distance_Å": 5.87, "neighbours": 3, "J_meV": 0.07}, {"pair": "Cr–Cr", "distance_Å": 6.06, "neighbours": 3, "J_meV": -0.65}]}, "ground_state": {"method": "r²SCAN+U", "program": "dft", "energy_above_hull_meV_per_atom": 42, "magnetic_order": "ferromagnetic", "kind_of_order_is_decided_in_this_method": false}, "notes_on_the_results": {"notes": ["They are fitted to E = −Σ J e·e over pairs of unit vectors, so a positive J favours parallel spins. There are 6 couplings, out to 6.1 Å, which take in those of longer bonds. The fit misses the energies by 0.02 meV per spin, where those energies span 5.8 meV per spin.", "All of one atom's couplings add up to: Cr +5.63 meV.", "This order isn't quite stable in the model, but cooling it in UppASD finds nothing that is lower by a thousandth of its energy.", "In a classical Monte Carlo (UppASD) it orders at 6.1 K, against 22 K in mean field. In two directions or three the order has next to no stiffness against a slow twist, since its couplings are weak there, or cancel. The Monte Carlo's figure then rests on what little holds the order together, and on the shape of the sample that was simulated, so it isn't given as a value. Whether and where the real crystal orders would also depend on quantum fluctuations and on the anisotropy, which is left out.", "The magnons are from linear spin-wave theory without anisotropy, and some spins twist almost freely, at least in one direction, so no stiffness is given for the long waves.", "The remaining notes are on the crystal's structure and ground state.", "The magnetic order is undecided, since the lowest states are too close to rank with confidence.", "The gap depends on the order: in r²SCAN+U and on the same k-points, another state, with opposed spins and no net moment, has a gap that is 0.29 eV wider."]}, "run_times": {"this_property": ["r²SCAN+U single point, 6 runs (spin-polarised): from 8 s (10 atoms, 98 k-points) to 20 s (20 atoms, 49 k-points) on 4 vCPUs (AMD EPYC), summing to 74 s.", "r²SCAN+U single point, 7 runs (20 atoms, 48 k-points, spin-polarised): 7 to 12 s each on 16 vCPUs (AMD EPYC), summing to 66 s.", "UppASD, classical Heisenberg Monte Carlo temperature scan with the model's ground state and spin waves (2 spins and 22 couplings per cell, supercells of some thousands of spins): 28 s on 16 vCPUs (AMD EPYC).", "Together these used 30 vCPU-minutes."]}}